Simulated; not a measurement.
{"formula": "KHF2", "space_group": "I4/mcm", "property": "surface energy and band edges", "of": {"face": "(1 0 1)", "termination": "half a plane of K, with F at 0.46 Å beneath it as cut"}, "method": {"name": "r²SCAN on a slab, with HSE06 for the band edges that are marked so", "program": "dft", "known_error": "In our tests on ten faces, ionisation energies were on average 0.4 eV off in HSE06 and 0.8 in r²SCAN, and up to 1.1 and 1.7 too low (MgO), and seven faces' affinities 0.3 and 0.4 eV off on average, and up to 0.9 and 1.2; the surface energy is untested."}, "notes": ["The cut leaves half of one plane on each side, and a face that ends in a whole plane can have very different values.", "The cut breaks 24.4 K–F (2.74 Å) bonds per nm², for the two new faces together.", "The slab is bare and stoichiometric. A learned potential (PET-OMat) chose its cut and starting positions, from which r²SCAN relaxed it, with its middle held. A reconstruction may have been missed.", "The remaining notes are on the crystal's structure and ground state.", "The gap of a halide in r²SCAN is typically 25 to 35% too narrow, by our tests."], "caution": "Some of these results are doubtful; see the notes after them.", "structure": {"cell": {"a": 5.615, "c": 6.731}, "sites": [["K", "4a", 0, 0, 0.25], ["H", "4d", 0, 0.5, 0], ["F", "8h", 0.1434, 0.6434, 0]], "relaxed_in": "r²SCAN", "starting_structure": "a measured one from the Crystallography Open Database", "slab": {"atoms": 80, "thickness_A": 21.6, "surface_cell": {"a": 5.61, "b": 8.77, "gamma": 90.0}}}, "values": {"surface_energy_J_per_m2": 0.34, "ionisation_energy_eV": 7.64, "electron_affinity_eV": -0.35, "ionisation_energy_hse06_eV": 8.76, "electron_affinity_hse06_eV": -0.64, "tensile_surface_stress_averaged_over_directions_N_per_m": 0.1, "outer_atoms_move_out_from_slab_middle_A": {"K": -0.09}}, "ground_state": {"method": "r²SCAN", "program": "dft", "energy_above_hull_meV_per_atom": 0, "magnetic_order": "none"}, "notes_on_the_results": {"notes": ["The slab's lowest empty level lies 0.7 eV below the crystal's conduction band. It isn't counted as a state of the face, since it is bound by under 0.7 eV, if at all, and so probably spreads into the vacuum.", "The gap is wider than any in our tests, so the band edges may be off by more than in those."]}, "run_times": {"this_property": ["The learned potential PET-OMat, first guess at the structure, which DFT may not use (8 atoms): 7 s on 4 vCPUs (AMD EPYC).", "The learned potential PET-OMat, screening and relaxations of candidate slabs, 3 runs (at most 128 atoms): from 64 s (1 face) to 6.5 min (13 faces) on 16 vCPUs, summing to 8.7 min.", "r²SCAN relaxation in a fixed cell, 8 runs (cell with vacuum): from 7 s (32 atoms, 12 k-points, 5 steps) to 65 s (80 atoms, 6 k-points, 4 steps) on 16 vCPUs, summing to 3.4 min.", "r²SCAN single point, 11 runs: from 6 s (8 atoms, 120 k-points) to 50 s (48 atoms, 6 k-points, cell with vacuum) on 4 vCPUs (Intel Xeon), summing to 5.0 min.", "r²SCAN single point, 4 runs (12 k-points, cell with vacuum): from 14 s (48 atoms) to 29 s (80 atoms) on 16 vCPUs, summing to 84 s.", "r²SCAN single point with band energies, 4 runs (12 k-points, cell with vacuum): from 24 s (48 atoms, bands at 22 k-points) to 88 s (80 atoms, bands at 22 k-points) on 16 vCPUs (Intel Xeon), summing to 3.4 min.", "r²SCAN single point with band energies (8 atoms, 75 k-points, bands at 1 k-point): 5 s on 4 vCPUs (Intel Xeon).", "HSE06 single point with band energies (8 atoms, 75 k-points, bands at 1 k-point): 5 s on 16 vCPUs (AMD EPYC).", "HSE06 single point with band energies (8 atoms, 75 k-points, bands at 2 k-points): 10 s on 16 vCPUs (AMD EPYC).", "HSE06 single point, 4 runs (6 k-points, cell with vacuum): from 32 s (32 atoms) to 92 s (48 atoms) on 16 vCPUs (Intel Xeon), summing to 3.6 min.", "Together these used 5.8 vCPU-hours.", "These runs were for 4 cuts of its faces together."]}}